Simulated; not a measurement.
{"formula": "Nd4Al2O9", "space_group": "P2_1/c", "property": "band gap", "method": {"name": "HSE06, without phonons or spin–orbit coupling", "program": "our DFT code", "known_error": "In our tests on crystals other than halides to which it gave 4 to 6 eV, HSE06 missed 14 measured band gaps by 0.4 eV on average, nearly always too narrow, and 28 edges of absorption by as much, either way."}, "notes": ["Real 4f levels can lie within the gap, and absorb light below it.", "The remaining notes are on the crystal's structure and ground state.", "Nd is calculated as trivalent, with its 4f electrons held in the core, so their moment and levels are left out. Its PAW file is pslibrary's, regenerated with an added f projector that was set by agreement with VASP."], "structure": {"cell": {"a": 7.76, "b": 10.898, "c": 11.36, "beta": 109.46}, "sites": [["Nd", "4e", 0.0246, 0.1004, 0.289], ["Nd", "4e", 0.1662, 0.6248, 0.571], ["Nd", "4e", 0.3351, 0.1226, 0.9127], ["Nd", "4e", 0.473, 0.5846, 0.188], ["Al", "4e", 0.1518, 0.1905, 0.6199], ["Al", "4e", 0.2759, 0.6925, 0.8707], ["O", "4e", 0.0651, 0.7414, 0.8816], ["O", "4e", 0.0675, 0.0087, 0.8965], ["O", "4e", 0.1403, 0.2287, 0.4685], ["O", "4e", 0.2019, 0.0392, 0.6743], ["O", "4e", 0.268, 0.7226, 0.2366], ["O", "4e", 0.2819, 0.2201, 0.2472], ["O", "4e", 0.2819, 0.5374, 0.8343], ["O", "4e", 0.4188, 0.7348, 0.0187], ["O", "4e", 0.4238, 0.0037, 0.1068]], "relaxed_in": "r²SCAN", "starting_structure": "a calculated one from the Materials Project"}, "values": {"band_gap_eV": 5.58, "gap_type": "direct", "valence_top_at": "Γ", "conduction_bottom_at": "Γ", "least_direct_gap_eV": 5.58}, "ground_state": {"method": "r²SCAN", "program": "our DFT code", "energy_above_hull_meV_per_atom": 23, "band_gap_eV": 4.59, "magnetic_order_without_4f_moments": "none"}, "run_times": {"this_property": ["Our DFT code, HSE06 single point with band energies (60 atoms, 6 k-points, bands at 6 k-points): 8.3 min on 32 vCPUs (AMD EPYC)."]}}